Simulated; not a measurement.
{"formula": "La2RuAgN", "space_group": "P4/mmm", "property": "Bader charges", "method": {"name": "r²SCAN, with Bader's analysis of the density", "program": "our DFT code", "known_error": "In our tests on over 100 crystals, our DFT code's and VASP's mean charges of an element differed by 0.01 e in the median, and by about 0.3 e at most, in perchlorates, where our DFT code's match a calculation with all the electrons."}, "notes": ["A Bader charge is not an oxidation state: in a salt it's usually smaller, and in an alloy it also counts how the atoms share the space.", "Our own script averages the atoms' charges, and gives any maximum of the density on a bond between two like atoms of a non-metal or metalloid to those atoms.", "Electrons between the atoms, as in an electride, count as an atom's unless the density has a maximum there."], "values": {"mean_charges_e": {"La": 1.49, "Ru": -0.4, "Ag": -1.09, "N": -1.48}, "mean_basin_volumes_Å3": {"La": 22.2, "Ru": 23.5, "Ag": 28.2, "N": 11.5}}, "structure": {"cell": {"a": 5.293, "c": 3.844}, "sites": [["La", "2e", 0, 0.5, 0.5], ["Ru", "1a", 0, 0, 0], ["Ag", "1c", 0.5, 0.5, 0], ["N", "1b", 0, 0, 0.5]], "relaxed_in": "r²SCAN", "starting_structure": "a calculated one from the Alexandria database"}, "ground_state": {"method": "r²SCAN", "program": "our DFT code", "energy_above_hull_meV_per_atom": 60, "magnetic_order": "none"}, "run_times": {"this_property": ["Our DFT code, r²SCAN single point with Bader charges (5 atoms, 784 k-points): 17 s on 4 vCPUs (AMD EPYC)."]}}